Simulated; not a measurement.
{"formula": "Ho3Pt", "space_group": "Pnma", "property": "orbital make-up of the electronic states", "method": {"name": "r²SCAN, with Löwdin's projections of the states", "program": "our DFT code", "known_error": "In our tests on 61 crystals, our DFT code and VASP agreed within 0.05 eV on a centre and 1 point on a share nine times in ten, but another choice of orbitals often changes a share by 10 to 60% of itself, and typically moves a centre by 0.1 eV, or by 0.3 for an early metal's d and 0.7 for a metal's p."}, "notes": ["Our DFT code projects the states on free atoms' orbitals, made orthogonal by Löwdin's method, and our own script averages over energy, so counts and shares are approximate.", "A shell's centre is the mean energy of the middle 80% of its filled states, over all its element's atoms, and its marks are the means around their 10% and 90% points. Its count includes its share of the bonds, so a formally empty shell has one too.", "Energies are from the Fermi level, and states are counted down to −12 eV, or −17 for Ho 5d. A shell may have gaps between its marks, so its centre is a mean and needn't be a level. Weight in a distant band can pull a mark far out, and the centre too.", "Densities of states are of both spins, and are converged to about 5%, except beside narrow peaks and in dips. Those at the Fermi level are averaged over about 0.1 eV, so beside a steep edge they take in its tail.", "The rest of the states lies in shells that aren't named, such as most elements' outer s, or in no orbital, as between the atoms. Most metals' empty p shells aren't projected on, so their neighbours' counts and shares take in part of that weight.", "The d shell of Ho is wide enough to take in part of the neighbours' states, so its weight in the filled states and at the Fermi level can be too high.", "These states are calculated without spin–orbit coupling, which would split Pt 5d.", "The remaining notes are on the crystal's structure and ground state.", "Ho is calculated as trivalent, with its 4f electrons held in the core, so their moment and levels are left out. Its PAW file is pslibrary's, regenerated with an added f projector that was set by agreement with VASP.", "The ground state's values with spin–orbit coupling are our DFT code's without it, plus the changes that VASP finds in r²SCAN, since our DFT code can't add it with our PAW files that hold 4f electrons in the core."], "caution": "The crystal's structure or ground state is in some doubt; see the notes after the results.", "structure": {"cell": {"a": 6.99, "b": 9.566, "c": 6.412}, "sites": [["Ho", "4c", 0.0271, 0.25, 0.1336], ["Ho", "8d", 0.1754, 0.0622, 0.6802], ["Pt", "4c", 0.3846, 0.25, 0.9482]], "relaxed_in": "r²SCAN", "starting_structure": "a calculated one from the Materials Project"}, "values": {"filled_shells": {"Ho 5d": {"electrons_per_atom": 2.1, "centre_eV": -1.72, "lower_mark_eV": -4.3, "upper_mark_eV": -0.2}, "Pt 5d": {"electrons_per_atom": 8.9, "centre_eV": -3.94, "lower_mark_eV": -4.3, "upper_mark_eV": -3.4}}, "states_at_the_fermi_level_per_eV_per_atom": 0.9, "mean_states_per_eV_per_atom_in_ranges_from_the_fermi_level": {"−1.5 to 0 eV": 0.72, "−0.3 to 0 eV": 1.0, "0 to 0.3 eV": 0.84, "0 to 1.5 eV": 1.06}, "shares_at_the_fermi_level_percent": {"Ho 5d": 79, "Pt 5d": 4, "the rest": 17}, "states_at_the_fermi_level_per_eV_per_atom_of_its_element": {"Ho 5d": 0.95, "Pt 5d": 0.14}}, "ground_state": {"method": "r²SCAN", "program": "our DFT code", "energy_above_hull_meV_per_atom": 3, "magnetic_order_without_4f_moments": "ferromagnetic", "kind_of_order_is_decided_in_this_method": false}, "notes_on_the_results": {"notes": ["Within 1.5 eV of the Fermi level the density of states, per eV and atom and averaged over about 0.1 eV, is highest (1.55) at +1.40 eV. Within 1.5 eV of the Fermi level it is lowest (0.30) at −1.45 eV.", "The remaining notes are on the crystal's structure and ground state.", "The magnetic order is undecided, since the lowest states are too close to rank with confidence. DFT often gives a metal weak moments, outside its 4f shells, that the real one lacks, so this one's may not be real.", "Its lanthanide's own metal may have a lower magnetic order or stacking than we have counted, which could raise the energy above the hull slightly."]}, "run_times": {"this_property": ["Our DFT code, r²SCAN single point with density of states (16 atoms, 120 k-points, 700-point k-mesh for the density of states, spin-polarised): 2.4 min on 16 vCPUs (AMD EPYC)."]}}